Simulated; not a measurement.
{"formula": "Ca2Pd2Pt", "space_group": "Immm", "property": "relaxed structure and formation energy", "method": {"name": "r²SCAN", "program": "our DFT code", "known_error": "On alloys and other crystals with few anions or none in our tests, it missed measured formation enthalpies by 0.05 eV per atom and volumes by 1.5% on average. Its competing phases and elements may have used any of our builds. Put on one zero, their energies agreed within 0.13 meV per atom in nine of ten, but about one magnetic run in fifty ended in another state."}, "notes": ["A learned potential took the relaxation's first steps, and DFT finished it. No distortion of lower symmetry was looked for, except any that an order of spins or orbitals brings, so the crystal may be unstable against one.", "The values with spin–orbit coupling rest on a further run, with no atom moved. All the others leave it out. In our tests on six compounds, our DFT code and VASP differed by 0.01 eV per atom on average in the coupling's effect on the formation energy.", "The hull is built from a list of measured and predicted phases of these elements, in the same method. Most of those were relaxed by a learned potential and then loosely by DFT, which in a few left the potential's cell as it was.", "In our tests the cohesive energies of 22 transition metals missed by 0.4 eV per atom on average, and a compound carries its elements' errors in proportion.", "The states at the Fermi level are averaged over about 0.1 eV.", "The formation energy is relative to fcc Ca, fcc Pd (ferromagnetic in r²SCAN, unlike the real metal; the moments lower that metal by about 10 meV per Pd atom) and fcc Pt.", "Our list of phases has no other structure of this formula, so none was compared."], "structure": {"cell": {"a": 4.537, "b": 5.426, "c": 8.45}, "sites": [["Ca", "4i", 0, 0, 0.3009], ["Pd", "4g", 0, 0.2574, 0], ["Pt", "2b", 0, 0.5, 0.5]], "relaxed_in": "r²SCAN", "before_relaxation": {"source": "a calculated one from the Alexandria database", "space_group": "Immm", "cell": {"a": 4.568, "b": 5.493, "c": 8.481}, "sites": [["Ca", "4i", 0, 0, 0.3012], ["Pd", "4g", 0, 0.2574, 0], ["Pt", "2b", 0, 0.5, 0.5]]}}, "values": {"formation_energy_eV_per_atom": -0.786, "energy_above_hull_meV_per_atom": 31, "cohesive_energy_eV_per_atom": 4.4, "band_gap_eV": 0.0, "states_at_fermi_level_per_eV_per_atom": 0.27, "unenhanced_sommerfeld_coefficient_mJ_per_K2_per_mol_of_atoms": 0.64, "density_g_per_cm3": 7.79, "volume_Å3_per_atom": 20.8, "magnetic_order": "none", "formation_energy_with_spin_orbit_eV_per_atom": -0.769, "band_gap_with_spin_orbit_eV": 0.0, "states_at_fermi_level_with_spin_orbit_per_eV_per_atom": 0.27, "dimensions_of_bonding": 3, "is_polar": false, "nearest_neighbours_Å": {"Pd–Pd": 2.63, "Pd–Pt": 2.66, "Ca–Pd": 2.9}, "neighbours": {"Ca": "6 Pd (2 at 2.90 and 4 at 3.12 Å), 4 Pt (2 at 3.19 and 2 at 3.41 Å) and 5 Ca (1 at 3.36 and 4 at 3.64 Å)", "Pd": "2 Pd at 2.63 and 2.79 Å, 2 Pt at 2.66 Å and 6 Ca (2 at 2.90 and 4 at 3.12 Å)", "Pt": "4 Pd at 2.66 Å and 8 Ca (4 at 3.19 and 4 at 3.41 Å) [distorted icosahedron]"}, "lowest_mixture_of_other_formulas": [{"formula": "CaPd2", "space_group": "Fd-3m", "share_of_atoms": 0.6, "formation_energy_eV_per_atom": -0.716, "structure_is_from": "the Materials Project"}, {"formula": "CaPt", "space_group": "P6_3/mmc", "share_of_atoms": 0.4, "formation_energy_eV_per_atom": -0.971, "structure_is_by_analogy": true}], "energy_above_that_mixture_meV_per_atom": 31}, "notes_on_the_results": {"notes": ["The relaxed crystal is itself among the listed phases, one from Alexandria.", "No lower state came from starting with parallel or opposed spins.", "Its electrons could fill whole bands, but these overlap the next by at least 1.56 eV."]}, "run_times": {"relaxation_and_ground_state": ["The learned potential PET-MAD, first guess at the structure, which DFT may not use (5 atoms): 12 s on 4 vCPUs (Intel Xeon).", "Our DFT code, r²SCAN single point, 9 runs: from 8 s (5 atoms, 300 k-points, light settings) to 15 s (10 atoms, 150 k-points, spin-polarised, light settings) on 4 vCPUs (AMD EPYC), summing to 1.7 min.", "Our DFT code, r²SCAN single point, 3 runs (10 atoms, 192 k-points, spin-polarised, light settings): 11 to 14 s each on 16 vCPUs (AMD EPYC), summing to 36 s.", "Our DFT code, r²SCAN relaxation (5 atoms, 384 k-points, 5 steps): 16 s on 4 vCPUs (AMD EPYC).", "Our DFT code, r²SCAN single point with band energies (5 atoms, 480 k-points, bands at 313 k-points): 20 s on 4 vCPUs (AMD EPYC).", "Our DFT code, r²SCAN single point with density of states (5 atoms, 245 k-points, 1,960-point k-mesh for the density of states): 20 s on 4 vCPUs (AMD EPYC).", "Our DFT code, r²SCAN+SOC single point with density of states (5 atoms, 245 k-points, 1,960-point k-mesh for the density of states): 22 s on 16 vCPUs (AMD EPYC).", "Together these used 27 vCPU-minutes."]}}